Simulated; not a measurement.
{"formula": "NaCoF3", "space_group": "Cmcm", "property": "effective masses", "method": {"name": "r²SCAN+U without spin–orbit coupling or phonons, as the bare bands' conductivity masses, averaged over each edge's carriers at 300 K", "program": "The DFT code and BoltzTraP2 26.3.1"}, "notes": ["A carrier's mass is the harmonic mean over directions.", "The distance to the next band is the least at one k-point, among the states within 0.1 eV of the edge.", "The moments are held in their order, which a real crystal may have lost at 300 K. Another order, even of nearly the same energy, can halve or double a heavy mass.", "Values are capped at 50 mₑ. A heavier mass is only rough, and the interpolation's noise can make it far too light.", "These masses can depend strongly on the U, and with the same U two codes differed by a quarter in one of our tests. Real carriers in such a crystal may hop as small polarons, which are left out.", "Coordinates of k are in the reciprocal axes of the conventional cell.", "The remaining notes are on the crystal's structure and ground state.", "A real form can lie above another if it is made at high pressure or temperature. DFT can also misrank two forms, as r²SCAN puts rutile above anatase, and hcp Co above bcc.", "In our tests on five chlorides and bromides, the gap in r²SCAN with a U was up to 1.5 eV too narrow. We have tested no fluoride, whose gap may be several eV too narrow.", "r²SCAN+U can choose the wrong magnetic order, or give one to a crystal that really has none."], "caution": "Some of these results are doubtful; see the notes after them.", "values": {"electron_mass_mₑ": "over 50", "electron_masses_by_direction_mₑ": {"along a": 26, "along b": "over 50", "along c": "over 50"}, "electron_density_of_states_mass_mₑ": 34, "effective_density_of_conduction_states_at_300_K_per_cm3": 4.9e+21, "conduction_bottom_at": "near k = (0.44, 1, 0.5)", "distance_to_the_next_conduction_band_of_its_spin_eV": 0.91, "hole_mass_mₑ": 12, "hole_masses_by_direction_mₑ": {"along a": 7.9, "along c": 8.1, "along b": "over 50"}, "hole_density_of_states_mass_mₑ": 16, "effective_density_of_valence_states_at_300_K_per_cm3": 1.7e+21, "valence_top_at": "zone-boundary point k = (0.5, 0.5, 0)", "distance_to_the_next_valence_band_of_its_spin_eV": 0.0}, "structure": {"cell": {"a": 3.064, "b": 9.943, "c": 7.483}, "sites": [["Na", "4c", 0, 0.2528, 0.25], ["Co", "4a", 0, 0, 0], ["F", "4c", 0, 0.9219, 0.25], ["F", "8f", 0, 0.3696, 0.5613]], "relaxed_in": "r²SCAN+U (U = 2.3 eV on Co)", "starting_structure": "a calculated one from the Materials Project"}, "ground_state": {"method": "r²SCAN+U", "program": "dft", "energy_above_hull_meV_per_atom": 15, "magnetic_order": "antiferromagnetic"}, "notes_on_the_results": {"notes": ["The conduction band comes within 0.02 eV of its bottom at the zone-boundary point k = (0.5, 0.5, 0) too.", "Electrons, whose edge lies at a point near k = (0.44, 1, 0.5): 26.1 mₑ along a, 140 along b and 1100 along c, with a harmonic mean of 65. Their band comes within 0.02 eV of that edge at the zone-boundary point k = (0.5, 0.5, 0), where the gap counts as direct. Their density-of-states mass, with all bands and valleys, is 33.5 mₑ. At the edge's own wavevector, the next band of its spin lies 1.25 eV higher. Among the states within 0.1 eV of the edge, that vertical distance falls to about 0.91 eV.", "Holes, whose edge lies at the zone-boundary point k = (0.5, 0.5, 0): 7.93 mₑ along a, 8.11 along c and 500 along b, with a harmonic mean of 11.9. Their density-of-states mass, with all bands and valleys, is 16.3 mₑ. At the edge's own wavevector, the next band of its spin lies 0.04 eV lower. Among the states within 0.1 eV of the edge, that vertical distance falls to zero.", "The remaining notes are on the crystal's structure and ground state.", "The crystal lies 15 meV per atom above another structure of this formula, a measured one (COD 1546379) in space group Pnma."], "on_the_method": {"known_error": "We have no test on magnets or on bands as narrow as its electrons' and holes', whose masses depend strongly on the functional and the U, and whose real carriers often hop as small polarons."}}, "run_times": {"this_property": ["r²SCAN+U single point with band energies, 5 runs (10 atoms, 400 k-points, spin-polarised): from 14 s (bands at 1 k-point) to 26 s (bands at 320 k-points) on 16 vCPUs (AMD EPYC), summing to 99 s.", "BoltzTraP2, band interpolation and Boltzmann transport (10 atoms, 6 bands, 378 irreducible k-points): 6 s on 4 vCPUs (AMD EPYC).", "Together these used 27 vCPU-minutes."]}}